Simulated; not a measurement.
{"formula": "Mo3Ga", "space_group": "Pm-3n", "property": "surface energy and work function", "of": {"face": "(1 1 0)", "termination": "half a plane of Ga, with Mo at 0.87 Å beneath it as cut"}, "method": {"name": "r²SCAN on a slab", "program": "dft", "known_error": "In our r²SCAN tests, work functions were 0.2 eV too low on average and up to 0.7 (37 faces of 16 crystals), and five elements' mean surface energies within 21% of measurement; compounds' are untested."}, "notes": ["The surface stress is rough: in our test on one face of a metal, it went from 0.8 to 1.9 N/m with the mesh and the thickness.", "The cut leaves half of one plane on each side, and a face that ends in a whole plane can have very different values.", "The slab is bare and stoichiometric. A learned potential (PET-OMat) chose its cut and starting positions, from which r²SCAN relaxed it. A reconstruction may have been missed, and no other thickness was tried."], "values": {"surface_energy_J_per_m2": 2.81, "work_function_eV": 4.6, "tensile_surface_stress_averaged_over_directions_N_per_m": 3.5, "outer_atoms_move_out_from_slab_middle_A": {"Ga": -0.1}}, "structure": {"cell": {"a": 4.939}, "sites": [["Mo", "6c", 0.25, 0, 0.5], ["Ga", "2a", 0, 0, 0]], "relaxed_in": "r²SCAN", "starting_structure": "a measured one from the Crystallography Open Database", "slab": {"atoms": 24, "thickness_A": 10.5, "surface_cell": {"a": 4.94, "b": 6.98, "gamma": 90.0}}}, "ground_state": {"method": "r²SCAN", "program": "dft", "energy_above_hull_meV_per_atom": 0, "magnetic_order": "none"}, "notes_on_the_results": {"notes": ["The cut breaks 34.8 Mo–Ga (2.76 Å) and 29.0 Mo–Mo (2.47 to 3.02 Å) bonds per nm², for the two new faces together.", "Another cut of this face gives 2.86 J/m², as the mean of its two sides."]}, "run_times": {"this_property": ["The learned potential PET-OMat, first guess at the structure, which DFT may not use (8 atoms): 7 s on 4 vCPUs (Intel Xeon).", "The learned potential PET-OMat, screening and relaxations of candidate slabs, 3 runs (at most 112 atoms): from 29 s (1 face) to 86 s (8 faces) on 16 vCPUs (Intel Xeon), summing to 2.8 min.", "r²SCAN relaxation in a fixed cell, 5 runs (cell with vacuum): from 35 s (24 atoms, 48 k-points, 5 steps) to 92 s (48 atoms, 30 k-points, 7 steps) on 16 vCPUs (AMD EPYC), summing to 4.9 min.", "r²SCAN single point, 6 runs: from 17 s (16 atoms, 896 k-points) to 53 s (48 atoms, 56 k-points, cell with vacuum) on 16 vCPUs (AMD EPYC), summing to 3.6 min.", "r²SCAN single point, 3 runs (8 atoms): from 28 s (1,694 k-points) to 1.9 min (1,848 k-points) on 4 vCPUs (AMD EPYC), summing to 3.3 min.", "Together these used 3.2 vCPU-hours.", "These runs were for 5 cuts of its faces together."]}}